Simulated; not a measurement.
{"material": "amorphous SiO₂/largely crystalline HfO₂ with an oxide layer of 50% La and 50% W, at 10.9×10¹⁴ cations/cm²", "family": "thinner and thicker dipole layers between amorphous silica and largely crystalline hafnia", "design": {"dopant": "W", "codopant": "La", "share": 50, "cations": 12}, "added_cations_1e14_per_cm2": {"La": 5.44, "W": 5.44}, "method": "Learned potentials made this structure. NEP89 quenched the two films, and PET-MAD relaxed them, and then, with every mass set to 25 u, melted the middle of the stack at 5000 K, held it at 3200 K for 4.5 ps, cooled it to 1400 K in 9 ps and then to 100 K, and relaxed it. r²SCAN at 500 eV (PAW, Γ point, dipole correction) then relaxed it for up to 12 steps, towards 0.12 eV/Å. Atoms tagged 0 stayed where the potentials put them, and those tagged 2 moved as one body. The undoped stacks' and crystalline oxides' values were calculated beforehand in the DFT code, with the same PAW files. A threshold shift is the vacuum step of a blank, which is the same stack with a layer of HfO₂, less this stack's. The blank's layer has as many cations as this one. What HSE06 adds to the blank is taken from a blank with eight. No cell was tested for whether bonds still join the silica to the hafnia.", "check_against_measurements": "At this dose the method failed its check. With La, Al and Y, mean shifts from the blank were 0.37 V off, where predicting no shift gives 0.29, though the three came out in the measured order. From the stack with no layer, which wasn't the check's zero, they were 0.20 V off. The measured values were interpolated or scaled from other doses, and the other elements and quantities are unchecked at this one. Measured with La alone, in other stacks: −55 mV for each 10¹⁴/cm² (Suarez-Segovia et al., IEEE Electron Device Letters), and −0.35 V from a cap of unknown dose (Sato et al., VLSI Symposium 2008). No measured shift was compared for W.", "limits": "There is no silicon channel, gate metal or fixed charge, and the layer was put at the interface by hand. The potentials have no explicit long-range electrostatics. PET-MAD's energies favour large dipoles more than r²SCAN's do, so it probably exaggerates differences between layers. The slab's free faces can set its gap. The melt's height is fixed by an assumed volume for each oxide, which the added thickness mostly repeats.", "note": "This is one small glass. Its step scatters from glass to glass by 0.6 to 1.2 V, depending on the layer, so only the mean of many is a prediction. A state's shares are as the DFT code divides it among the atoms, and another division would give other shares.", "zero_of_the_shifts": "The blank only adds HfO₂ to HfO₂, which should shift nothing, yet its vacuum step lies 0.41 ± 0.05 V from that of the stack with no layer, for an unknown cause. So the zero of these shifts is unsure by about that much, and those from the blank were mostly more negative than the measured ones.", "threshold_shift_of_all_cells_V": {"mean": -0.725, "standard_error": 0.071, "cells": 125, "mean_from_the_stack_with_no_layer": -0.318}, "r2SCAN": {"vacuum_step_hafnia_less_silica_eV": -1.141, "slab_gap_eV": 2.365, "highest_filled_state_shares": {"O": 0.93, "Si": 0.0, "Hf": 0.05, "W": 0.0, "La": 0.02}, "lowest_empty_state_shares": {"O": 0.39, "Si": 0.0, "Hf": 0.04, "W": 0.54, "La": 0.02}, "threshold_shift_V": -0.733, "largest_force_left_eV_per_angstrom": 0.411, "dopants": {"La": {"effective_coordination_number": 5.8, "oxygen_bond_angstrom": 2.449, "share_of_its_oxygens_on_Si": 0.06, "share_of_its_oxygens_on_Hf": 0.61}, "W": {"effective_coordination_number": 4.54, "oxygen_bond_angstrom": 1.841, "share_of_its_oxygens_on_Si": 0.04, "share_of_its_oxygens_on_Hf": 0.48}}, "Si_O_Si_bridges": 48, "oxygens_on_one_Si": 1, "O_O_bonds": 0}, "structure_from_the_learned_potentials": {"cell_angstrom": [10.5, 10.5, 32.0], "elements": "O O O O Si O O Si O Si O Si O O O O O Si Si O O Si Si Si O Si O O O Si O O O Si Si O O O Si O Si O O Si O Si O O Si O O O O O Si O O O O O O Si O Si Si O O O Si O O Si O O Hf O O O O O Hf O Hf Hf O O O Hf Hf O Hf Hf O O Hf Hf O O O O O O O O O Hf O O Hf Hf O O O O O O O Hf O O O Hf Hf Hf O Hf Hf O O O Hf O O O Hf O O O Hf O Hf O Hf O W La O W O O O O W O O O O O O O W O O W La O La O O O O O La O O O O O La W O La O", "tags": "111010101100111010101010011111110101000001110000000000011001110011110001112212122212112122222111111122121221212212112121112111222212211221112122111111111111111111111111111111111111111", "positions_angstrom": [[2.388, 5.846, 11.549], [7.698, 8.385, 9.651], [9.857, 2.464, 12.08], [5.884, 2.443, 5.59], [0.729, 1.755, 11.597], [0.564, 1.267, 5.504], [7.242, 1.761, 12.041], [8.22, 1.629, 8.39], [8.675, 6.024, 9.546], [3.634, 5.348, 10.606], [4.979, 0.571, 7.355], [3.121, 4.092, 7.772], [6.52, 9.645, 11.727], [0.484, 9.409, 9.813], [0.907, 8.057, 12.069], [8.508, 2.124, 5.35], [9.077, 9.334, 11.676], [9.2, 8.319, 5.967], [1.421, 8.3, 9.076], [8.0, 7.351, 5.361], [5.767, 0.912, 9.958], [5.835, 0.018, 8.608], [7.696, 8.591, 11.258], [1.862, 1.843, 8.867], [3.276, 1.653, 5.721], [4.314, 7.814, 9.157], [8.5, 2.152, 9.867], [3.129, 4.952, 9.129], [10.161, 5.762, 11.718], [0.979, 6.589, 11.284], [8.029, 4.286, 11.464], [0.89, 6.888, 9.69], [7.012, 6.582, 7.638], [8.62, 5.77, 11.156], [3.934, 6.487, 6.259], [2.931, 8.524, 9.619], [9.583, 1.3, 7.586], [5.411, 6.386, 5.565], [4.66, 1.943, 6.539], [0.157, 7.94, 5.318], [6.974, 6.236, 6.036], [0.758, 0.199, 12.126], [3.208, 1.902, 9.814], [8.396, 2.694, 11.381], [1.915, 0.639, 7.775], [9.534, 1.0, 5.983], [1.792, 3.168, 7.904], [2.84, 7.321, 5.4], [8.152, 7.243, 8.598], [7.395, 0.229, 8.202], [2.162, 9.77, 5.514], [4.149, 7.168, 7.701], [7.429, 4.682, 5.718], [3.195, 5.057, 6.484], [1.643, 8.293, 5.897], [4.614, 1.384, 12.092], [4.629, 6.638, 10.289], [9.048, 9.944, 5.716], [7.467, 2.858, 7.632], [2.359, 8.395, 21.022], [4.182, 3.954, 11.276], [6.063, 0.746, 11.551], [4.41, 3.12, 7.628], [1.981, 0.748, 6.13], [3.572, 2.421, 11.327], [0.685, 1.766, 9.965], [5.365, 9.019, 8.969], [2.12, 2.434, 12.099], [7.337, 3.072, 6.024], [9.196, 7.953, 7.57], [1.437, 8.235, 7.494], [0.159, 9.38, 11.407], [6.861, 7.798, 16.22], [9.41, 1.225, 21.743], [2.208, 0.512, 26.255], [0.456, 6.911, 26.679], [6.956, 10.313, 17.972], [2.211, 9.759, 24.67], [7.384, 8.576, 22.998], [5.709, 9.766, 24.667], [9.207, 0.513, 26.253], [5.708, 7.239, 24.868], [9.612, 5.25, 22.635], [5.708, 0.516, 26.251], [5.826, 5.828, 20.713], [2.046, 0.954, 21.416], [5.708, 1.989, 24.861], [1.468, 0.057, 18.142], [7.459, 8.353, 25.151], [7.459, 4.471, 26.624], [5.708, 5.766, 26.256], [0.46, 3.098, 25.153], [3.959, 4.47, 26.627], [0.72, 6.118, 23.297], [9.018, 9.808, 22.522], [5.272, 0.748, 18.601], [7.578, 1.58, 19.831], [0.384, 9.172, 22.849], [3.854, 5.828, 22.348], [5.699, 8.445, 20.946], [0.458, 4.468, 26.624], [9.209, 7.234, 24.858], [8.934, 8.561, 17.887], [7.461, 6.913, 26.678], [5.894, 3.093, 21.119], [7.459, 3.103, 25.15], [2.208, 7.232, 24.864], [3.244, 0.757, 18.668], [3.957, 8.351, 25.154], [7.374, 7.212, 21.231], [7.459, 9.721, 26.626], [0.457, 9.718, 26.621], [7.292, 3.202, 23.083], [2.208, 1.982, 24.863], [0.611, 5.138, 21.028], [4.014, 0.578, 22.96], [3.956, 6.911, 26.683], [5.67, 4.663, 22.499], [9.209, 1.985, 24.863], [9.336, 7.027, 21.634], [4.007, 3.336, 23.046], [3.837, 1.976, 21.493], [3.958, 3.102, 25.152], [4.078, 7.27, 20.952], [5.252, 2.643, 18.16], [2.306, 9.802, 22.513], [2.208, 5.762, 26.256], [5.708, 4.517, 24.669], [3.958, 1.662, 26.679], [3.96, 9.72, 26.628], [8.661, 10.304, 19.063], [7.457, 1.663, 26.676], [9.206, 9.762, 24.668], [4.013, 8.541, 22.951], [5.577, 9.872, 22.472], [9.209, 4.511, 24.666], [0.458, 1.66, 26.682], [1.682, 8.437, 17.906], [2.073, 4.765, 22.573], [4.757, 0.236, 16.538], [9.208, 5.764, 26.25], [2.664, 3.509, 20.874], [0.459, 8.348, 25.15], [2.21, 4.51, 24.671], [7.78, 2.184, 21.603], [1.346, 8.998, 14.863], [9.703, 9.314, 14.801], [8.079, 7.003, 17.458], [9.043, 3.513, 18.042], [0.474, 3.439, 22.993], [8.312, 9.176, 20.69], [1.009, 2.147, 18.262], [9.949, 2.511, 16.881], [9.268, 6.126, 16.628], [1.266, 5.725, 18.245], [0.764, 3.379, 16.036], [8.739, 3.703, 21.08], [6.134, 0.45, 14.158], [8.055, 6.467, 19.263], [9.691, 0.656, 17.452], [4.482, 0.604, 14.817], [7.426, 5.758, 22.678], [3.874, 5.398, 16.876], [5.225, 6.586, 16.164], [8.016, 10.284, 15.612], [7.225, 0.644, 22.605], [0.528, 2.765, 20.505], [0.129, 10.002, 19.611], [7.774, 7.033, 11.821], [5.211, 6.214, 14.502], [3.436, 9.919, 14.025], [3.836, 2.277, 14.896], [6.823, 4.116, 19.047], [4.131, 7.944, 16.521], [1.838, 6.835, 15.769], [8.795, 2.128, 15.581], [6.53, 5.666, 17.3], [5.116, 0.528, 20.648], [2.916, 2.919, 16.968], [2.434, 6.775, 17.459], [1.747, 0.342, 16.224], [0.432, 7.439, 20.066], [3.545, 6.888, 19.097]]}, "structure_after_r2SCAN": {"cell_angstrom": [10.5, 10.5, 32.0], "elements": "O O O O Si O O Si O Si O Si O O O O O Si Si O O Si Si Si O Si O O O Si O O O Si Si O O O Si O Si O O Si O Si O O Si O O O O O Si O O O O O O Si O Si Si O O O Si O O Si O O Hf O O O O O Hf O Hf Hf O O O Hf Hf O Hf Hf O O Hf Hf O O O O O O O O O Hf O O Hf Hf O O O O O O O Hf O O O Hf Hf Hf O Hf Hf O O O Hf O O O Hf O O O Hf O Hf O Hf O W La O W O O O O W O O O O O O O W O O W La O La O O O O O La O O O O O La W O La O", "tags": "111010101100111010101010011111110101000001110000000000011001110011110001112212122212112122222111111122121221212212112121112111222212211221112122111111111111111111111111111111111111111", "positions_angstrom": [[2.41, 5.895, 11.534], [7.682, 8.371, 9.626], [9.827, 2.48, 12.066], [5.884, 2.443, 5.59], [0.692, 1.789, 11.566], [0.564, 1.267, 5.504], [7.22, 1.791, 11.998], [8.22, 1.629, 8.39], [8.705, 6.03, 9.532], [3.646, 5.383, 10.588], [4.979, 0.571, 7.355], [3.121, 4.092, 7.772], [6.527, 9.543, 11.702], [0.523, 9.449, 9.764], [0.889, 8.096, 12.025], [8.508, 2.124, 5.35], [9.08, 9.362, 11.571], [9.2, 8.319, 5.967], [1.453, 8.315, 9.069], [8.0, 7.351, 5.361], [5.749, 0.794, 10.046], [5.835, 0.018, 8.608], [7.713, 8.561, 11.228], [1.862, 1.843, 8.867], [3.276, 1.653, 5.721], [4.34, 7.822, 9.145], [8.513, 2.168, 9.85], [3.119, 4.962, 9.124], [10.195, 5.755, 11.695], [0.991, 6.609, 11.268], [8.029, 4.3, 11.438], [0.902, 6.913, 9.677], [7.012, 6.582, 7.638], [8.653, 5.764, 11.141], [3.934, 6.487, 6.259], [2.96, 8.532, 9.618], [9.583, 1.3, 7.586], [5.411, 6.386, 5.565], [4.66, 1.943, 6.539], [0.157, 7.94, 5.318], [6.974, 6.236, 6.036], [0.73, 0.231, 12.092], [3.206, 1.926, 9.792], [8.371, 2.708, 11.357], [1.915, 0.639, 7.775], [9.534, 1.0, 5.983], [1.792, 3.168, 7.904], [2.84, 7.321, 5.4], [8.152, 7.243, 8.598], [7.395, 0.229, 8.202], [2.162, 9.77, 5.514], [4.149, 7.168, 7.701], [7.429, 4.682, 5.718], [3.195, 5.057, 6.484], [1.643, 8.293, 5.897], [4.513, 1.432, 12.075], [4.662, 6.645, 10.265], [9.048, 9.944, 5.716], [7.467, 2.858, 7.632], [1.944, 8.241, 20.588], [4.18, 3.988, 11.255], [6.048, 0.674, 11.707], [4.41, 3.12, 7.628], [1.981, 0.748, 6.13], [3.524, 2.487, 11.289], [0.668, 1.77, 9.94], [5.391, 8.997, 8.889], [2.065, 2.514, 12.039], [7.337, 3.072, 6.024], [9.196, 7.953, 7.57], [1.437, 8.235, 7.494], [0.157, 9.418, 11.339], [6.568, 7.822, 15.786], [8.886, 1.018, 21.0], [1.794, 0.409, 25.835], [0.042, 6.807, 26.259], [6.638, 10.185, 17.612], [1.798, 9.655, 24.251], [6.981, 8.495, 22.577], [5.295, 9.663, 24.247], [8.793, 0.41, 25.833], [5.295, 7.136, 24.448], [9.203, 5.162, 22.241], [5.294, 0.412, 25.832], [5.43, 5.744, 20.298], [1.643, 0.804, 20.932], [5.294, 1.886, 24.442], [1.211, 0.02, 17.841], [7.045, 8.249, 24.731], [7.045, 4.367, 26.204], [5.294, 5.662, 25.836], [0.046, 2.995, 24.733], [3.546, 4.366, 26.208], [0.297, 6.007, 22.92], [8.604, 9.72, 22.086], [5.066, 0.766, 18.237], [7.014, 1.548, 19.32], [-0.027, 9.102, 22.422], [3.435, 5.735, 21.9], [5.305, 8.367, 20.553], [0.044, 4.365, 26.204], [8.795, 7.131, 24.438], [8.623, 8.539, 17.525], [7.048, 6.809, 26.258], [5.48, 3.027, 20.683], [7.045, 2.999, 24.73], [1.794, 7.128, 24.445], [3.035, 0.679, 18.268], [3.543, 8.247, 24.735], [6.979, 7.124, 20.822], [7.045, 9.617, 26.206], [0.043, 9.614, 26.202], [6.832, 3.087, 22.658], [1.794, 1.878, 24.443], [0.196, 5.044, 20.646], [3.575, 0.475, 22.553], [3.542, 6.808, 26.263], [5.236, 4.586, 22.089], [8.796, 1.881, 24.443], [8.936, 6.931, 21.245], [3.604, 3.232, 22.623], [3.398, 1.853, 21.076], [3.544, 2.998, 24.733], [3.704, 7.185, 20.495], [4.91, 2.662, 17.742], [1.891, 9.666, 22.069], [1.794, 5.658, 25.836], [5.294, 4.414, 24.249], [3.544, 1.558, 26.259], [3.546, 9.616, 26.208], [8.338, 10.296, 18.745], [7.043, 1.56, 26.256], [8.792, 9.658, 24.248], [3.609, 8.445, 22.522], [5.167, 9.786, 22.076], [8.795, 4.408, 24.247], [0.044, 1.556, 26.262], [1.443, 8.467, 17.391], [1.666, 4.677, 22.162], [4.636, 0.457, 16.003], [8.794, 5.661, 25.83], [2.259, 3.414, 20.477], [0.045, 8.244, 24.73], [1.797, 4.407, 24.252], [7.248, 2.099, 21.147], [1.133, 9.041, 14.64], [9.483, 9.351, 14.568], [7.742, 7.008, 17.054], [8.785, 3.521, 17.787], [0.066, 3.318, 22.58], [7.937, 9.039, 20.266], [0.732, 2.102, 17.95], [9.649, 2.515, 16.588], [8.93, 6.109, 16.246], [1.004, 5.762, 17.889], [0.453, 3.385, 15.743], [8.295, 3.563, 20.697], [5.99, 0.435, 13.595], [7.686, 6.445, 18.864], [9.339, 0.675, 17.163], [4.299, 0.777, 14.279], [7.005, 5.659, 22.27], [3.575, 5.429, 16.386], [4.928, 6.622, 15.68], [7.746, 10.268, 15.293], [6.857, 0.565, 22.219], [0.09, 2.698, 20.119], [-0.192, 9.842, 19.193], [7.827, 7.024, 11.811], [5.007, 6.204, 14.033], [3.17, 10.064, 13.714], [3.572, 2.403, 14.456], [6.463, 4.122, 18.612], [3.812, 7.984, 15.927], [1.499, 6.778, 15.358], [8.466, 2.179, 15.305], [6.179, 5.705, 16.89], [4.775, 0.472, 20.295], [2.636, 2.802, 16.583], [2.162, 6.756, 17.018], [1.433, 0.468, 15.947], [-0.042, 7.373, 19.589], [3.363, 6.942, 18.572]]}, "run_times": ["melt and quench of 2 cells with the learned potential PET-MAD, 64 runs (183 atoms): 2,870 to 6,989 s each on 4 vCPUs (AMD EPYC, Intel Xeon).", "r²SCAN relaxation, 127 runs (183 atoms): 169 to 1,057 s each on 16 vCPUs (AMD EPYC, Intel Xeon).", "HSE06 single point, 3 runs (183 atoms): 567 to 1,254 s each on 16 vCPUs (AMD EPYC, Intel Xeon)."]}